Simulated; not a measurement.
{"property": "adsorption energy", "adsorbate": "CF2", "adsorbate_name": "difluorocarbene", "adsorbate_formula": "CF2", "surface": "a free monolayer of WSe₂", "series": ["Adsorption of CF2 on layered materials, changing the material"], "definition": "The energy of the slab with one adsorbate, less those of the relaxed clean slab and the free adsorbate, so that a negative one means binding. It has no zero-point, thermal or spin–orbit term.", "method": "Plane-wave PAW DFT, with a dipole correction and Gaussian smearing of 0.01 eV, extrapolated to none. r²SCAN+rVV10 relaxed the slabs at a cutoff of 570 eV with a shifted 2×2 mesh. rev-vdW-DF2, RPBE-D3, HSE06-D3 and ωB97M-V are self-consistent single points on those structures, at 510 eV (570 for ωB97M-V). D3 is the dftd3 library's, with zero damping for RPBE and Becke–Johnson damping for HSE06. The free adsorbate is in a box, at Γ. The DFT code's cutoffs are the middle of a smooth edge, and its single points have its search for lower electronic states. The slab's runs have no spin, and that with the adsorbate was tested for a magnetic state.", "slab": "The sheet has the bulk crystal's lattice, and one atom is held so that it can't drift. Its cell has 32 Se and 16 W, and one adsorbate on one side, which is 0.66 per nm².", "search": "The learned potential PET-MAD with D3 proposed poses from 80 starts and 24 further moves. DFT took a few steps in 10 trials, and went on to relax 4. The search was for the whole molecule, and didn't look for its reactions, whose products may lie much lower. Starts were put in contact, so a barrier may lie between the gas and a structure here.", "known_errors": "Against 9 measured energies of hydrocarbons, N₂ and CO on graphite or graphene, r²SCAN+rVV10 passed our check. It missed them by 0.01 eV on average (3% of their mean), and changes between like cases by 0.02 eV (7%). The other methods' errors in the energies were 6% in rev-vdW-DF2 and 6% in RPBE-D3. None of those adsorbates had F, so this case counts as unchecked. In 76 adsorptions of molecules on silicon and, less often, its oxide and nitride, mostly weak ones, the mean differences from our values corrected to CCSD(T) were 8% (0.05 eV) for r²SCAN+rVV10, 10% for rev-vdW-DF2, 12% for ωB97M-V, 15% for RPBE-D3 and 17% for HSE06-D3. In 70 random cases, two searches that were at least as thorough as this one differed by over 0.05 eV in five (by up to 1.2 eV, or about 50%), and in a sixth only one of them found a minimum with the molecule whole. So a lower structure is missed in a few per cent or more. In 25 cases, 1.3 to 2 times the area moved the energy by 0.02 eV on average (1%), and 0.19 at most. In 27 cases on nine crystalline faces, a slab half as thick again moved it by 0.01 eV on average (1%) and 0.08 at most, but on rutile TiO₂(110) the thickness moved it by up to 0.3 eV (12%).", "adsorption_energy_eV": {"r²SCAN+rVV10": -0.19, "rev-vdW-DF2": -0.16, "RPBE-D3": -0.15, "HSE06-D3": -0.2, "ωB97M-V": -0.16}, "agreement": "The 5 functionals agree on the sign. They span 0.05 eV, or 26% of r²SCAN+rVV10's value.", "in_r²SCAN+rVV10": {"geometry": {"about": "A bond here is a distance within 0.4 Å of the sum of two covalent radii, or 0.3 Å with H.", "binding": "No atom of it is within bonding distance of the surface, and it has no ordinary hydrogen bond.", "pair_that_comes_nearest_to_a_bond_ang": {"adsorbate C to surface Se": 3.05}, "height_of_its_lowest_C_over_the_outermost_Se_ang": 2.8, "its_most_changed_bonds_free_and_adsorbed_ang": {"C–F": [[1.305, 1.309], [1.305, 1.308]]}, "largest_move_in_the_slab_but_for_H_ang": {"Se": 0.01}, "shortest_distance_to_its_periodic_images_ang": 11.13}, "parts_of_the_energy_eV": {"straining_the_slab": 0.0, "straining_the_adsorbate": 0.0, "joining_the_two_in_those_shapes": -0.19}, "rVV10's_term_within_the_whole_eV": -0.12, "bader_charges_e": {"net_on_the_adsorbate's_atoms": -0.04}, "dipole_of_the_free_adsorbate_debye": 0.68, "shift_of_the_vacuum_level_on_adsorption_eV": -0.04, "vibrations": {"about": "Harmonic and unscaled. The slab is fixed. Modes against the surface are rough, and those under 100 cm⁻¹ aren't listed.", "free_per_cm": [1214, 1086, 669], "adsorbed_per_cm": [1185, 1070, 662, 169], "change_of_zero_point_energy_on_adsorption_eV": 0.02}, "structure": {"about": "In Å, from the slab's nearest atom, with z along the outward normal.", "cell_ang": [[13.2, 0.0, 0.0], [-6.6, 11.431, 0.0], [0.0, 0.0, 20.0]], "adsorbate": ["C -1.04 0.61 2.81", "F 0.01 1.22 3.28", "F -0.97 -0.60 3.32"], "nearest_atoms_of_the_slab": ["Se 0.00 0.00 0.00", "Se -1.65 2.86 0.01", "Se -3.30 0.00 0.01", "Se 1.65 2.86 0.01", "Se -1.65 -2.86 0.01", "W -1.66 0.96 -1.65", "Se 1.65 -2.86 0.01", "Se 3.30 0.00 0.01", "W 1.65 0.96 -1.66", "W 0.00 -1.91 -1.66"]}}, "orbital_levels_from_the_vacuum_eV": {"about": "A thin slab's edges differ from a thick crystal's, and may be those of either face. An empty level within 1.2 eV of the vacuum is left out.", "r²SCAN+rVV10": {"clean_slab_over_the_whole_zone": {"highest_filled": -5.35, "lowest_empty": -3.65}, "free_adsorbate": {"highest_filled": -7.59, "lowest_empty": -3.33}, "clean_slab_on_the_mesh": {"highest_filled": -5.4, "lowest_empty": -3.58}, "with_the_adsorbate_on_the_mesh": {"highest_filled": -5.36, "lowest_empty": -3.54, "shares_of_those_on_the_adsorbate": [0.0, 0.01]}}, "HSE06": {"clean_slab_over_the_whole_zone": {"highest_filled": -5.48, "lowest_empty": -3.44}, "free_adsorbate": {"highest_filled": -8.5, "lowest_empty": -2.8}, "clean_slab_on_the_mesh": {"highest_filled": -5.54, "lowest_empty": -3.36}, "with_the_adsorbate_on_the_mesh": {"highest_filled": -5.5, "lowest_empty": -3.32, "shares_of_those_on_the_adsorbate": [0.0, 0.0]}}}, "runs_below": "They are those on the slab with its adsorbate, and any that ran out of memory. The references' had like inputs, and are left out with their warnings. The first steps were stopped after six on purpose, which the DFT code can call a failure.", "run_times": ["search for poses with the learned potential PET-MAD-S 1.6.0 and D3 (51 atoms): 274 s on 16 vCPUs (AMD EPYC).", "r²SCAN+rVV10 first steps from several poses in the DFT code, 3 runs (51 atoms): 423 to 819 s each on 8 vCPUs (AMD EPYC).", "r²SCAN+rVV10 relaxation, 3 runs (51 atoms): 77 to 442 s each on 8 vCPUs (AMD EPYC).", "r²SCAN+rVV10 forces at displaced structures, for vibrations, in the DFT code (51 atoms): 1,112 s on 8 vCPUs (AMD EPYC).", "r²SCAN+rVV10 single point, 2 runs (51 atoms): 737 to 914 s each on 8 vCPUs (AMD EPYC).", "rev-vdW-DF2 and RPBE single points (51 atoms): 89 s on 8 vCPUs (AMD EPYC).", "HSE06 single point (51 atoms): 23 s on one H200.", "ωB97M-V single point (51 atoms): 51 s on one H200."]}